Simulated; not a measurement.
{"formula": "BaSO4", "space_group": "Pnma", "property": "the electronic and static permittivities, Born charges and optical vibrations at Γ", "method": {"name": "the dielectric response, starting from the crystal as relaxed in HSE06", "program": "our DFT code", "run_in": "HSE06", "as_run": ["Our DFT code calculated the response to a field and the vibrations at Γ by perturbation theory in HSE06, for the relaxed crystal. The force constants come from a coarser k-mesh than usual, and are corrected by the change that r²SCAN shows between the two."], "by_quantity": ["birefringence: HSE06, of the electrons alone, at long wavelengths; in size", "refractive index: HSE06, of the electrons alone, at long wavelengths"], "in_general": "Perturbation theory gives the electronic permittivity and, except in most magnets, the Born charges. Where it can't take the ground state's functional, another stands in. Harmonic vibrations give the ions' part. Against measurements, r²SCAN's electronic permittivity was typically 5% off (HSE06's 2%), at worst 31% high or 66% low, and the top frequency 3%. Across 120 crystals, r²SCAN's static permittivity was typically 4% off below 20, and 21% above. Our DFT code gives the electrons' response and force constants. A repeat uses VASP. Our own scripts take slopes where runs give only forces or Berry phases, impose symmetry and sum rules, find the modes, and apply Gonze and Lee's formulas."}, "notes": ["Our DFT code calculated the response to a field and the vibrations at Γ by perturbation theory in HSE06, for the relaxed crystal. The force constants come from a coarser k-mesh than usual, and are corrected by the change that r²SCAN shows between the two."], "values": {"electronic_permittivity": 2.62, "static_permittivity": 14.0, "refractive_index": 1.619, "birefringence": 0.013, "lowest_optical_vibration_at_Γ_in_cm⁻¹": 37, "highest_vibration_at_Γ_without_the_longitudinal_shift_in_cm⁻¹": 1253, "highest_vibration_at_Γ_with_the_longitudinal_shift_in_cm⁻¹": 1266}, "structure": {"cell": {"a": 8.91, "b": 5.509, "c": 7.199}, "sites": [["Ba", "4c", 0.1855, 0.25, 0.1568], ["S", "4c", 0.062, 0.25, 0.6897], ["O", "4c", 0.1816, 0.25, 0.5487], ["O", "4c", 0.4121, 0.25, 0.8925], ["O", "8d", 0.0799, 0.032, 0.8093]], "relaxed_in": "HSE06", "starting_structure": "a measured one from the Crystallography Open Database"}, "notes_on_the_results": {"notes": ["Electronic permittivity ε∞, with the ions held: 2.65 along a, 2.60 along b and 2.61 along c, with a mean of 2.62. Well below the gap and above the vibrations, the mean gives a refractive index of 1.619, and the birefringence is 0.013.", "Born charges in e, as means over directions: Ba +2.76, S +3.51, O1 −1.54 (principal values −2.30, −1.21 and −1.11), O2 −1.50 (principal values −2.45, −1.06 and −0.99), O3 −1.62 (principal values −2.30, −1.31 and −1.24).", "Static permittivity, with the ions free and the cell held: 8.90 along a, 23.7 along b and 9.26 along c, with a mean of 14.0. Of the 11.3 that the ions add to the mean, 6.26 comes from the vibration at 50 cm⁻¹ (kinetic energy 64% O, 26% Ba and 10% S) and 1.03 from that at 109 cm⁻¹ (53% Ba, 36% O and 11% S). The polar vibrations' mean frequency, weighted by what each adds and taken over inverse squares, is 63 cm⁻¹.", "Optical vibrations at Γ, without the longitudinal shift, run from 37 to 1253 cm⁻¹, and number 69. The lowest one's kinetic energy is 77% Ba and 22% O, and the highest one's 55% O and 45% S. With the field that a long polar wave brings, the highest frequency in any direction is 1266 cm⁻¹."]}, "run_times": {"this_calculation": ["Our DFT code, HSE06 DFPT Γ-point phonons with their ground state (24 atoms, 12 k-points): 18 min on 16 vCPUs (AMD EPYC).", "Our DFT code, r²SCAN DFPT Γ-point phonons with their ground state, 2 runs (24 atoms): 82 s (12 k-points) and 4.6 min (36 k-points) on 16 vCPUs (AMD EPYC).", "Our DFT code, HSE06 single point (24 atoms, 8 k-points): 34 s on 16 vCPUs (AMD EPYC).", "Our DFT code, HSE06 DFPT permittivity and Born charges with their ground state (24 atoms, 8 k-points): 3.1 min on 16 vCPUs (AMD EPYC).", "Together these used 7.4 vCPU-hours."]}}